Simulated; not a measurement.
{"formula": "Sr3Pd2Zn2P4", "space_group": "P-3m1", "property": "relaxed structure and formation energy", "method": {"name": "r²SCAN", "program": "dft", "known_error": "On compounds other than oxides and halides in our tests, it missed measured formation enthalpies by 0.06 eV per atom and volumes by 1.6% on average. Its competing phases and elements may have used any of our builds. Put on one zero, their energies agreed within 0.13 meV per atom in nine of ten, but about one magnetic run in fifty ended in another state."}, "notes": ["A learned potential took the relaxation's first steps, and DFT finished it. No distortion of lower symmetry was looked for, except any that an order of spins or orbitals brings, so the crystal may be unstable against one.", "The hull is built from a list of measured and predicted phases of these elements, in the same method. Most of those were relaxed by a learned potential and then loosely by DFT, which in a few left the potential's cell as it was.", "In our tests the cohesive energies of 22 transition metals missed by 0.4 eV per atom on average, and a compound carries its elements' errors in proportion.", "The states at the Fermi level are averaged over about 0.1 eV.", "A label such as Sr1 counts that element's sites, in the structure's order.", "Our list of phases has no other structure of this formula, so none was compared."], "structure": {"cell": {"a": 4.114, "c": 16.04}, "sites": [["Sr", "1a", 0, 0, 0], ["Sr", "2c", 0, 0, 0.2791], ["Pd", "2d", "1/3", "2/3", 0.139], ["Zn", "2d", "1/3", "2/3", 0.557], ["P", "2d", "1/3", "2/3", 0.4012], ["P", "2d", "1/3", "2/3", 0.8592]], "relaxed_in": "r²SCAN", "before_relaxation": {"source": "a calculated one, made by putting other elements into a structure from the Materials Project or the Crystallography Open Database and relaxing it with the learned potential PET-OMat", "space_group": "P-3m1", "cell": {"a": 4.149, "c": 16.1}, "sites": [["Sr", "1a", 0, 0, 0], ["Sr", "2c", 0, 0, 0.2772], ["Pd", "2d", "1/3", "2/3", 0.1388], ["Zn", "2d", "1/3", "2/3", 0.5573], ["P", "2d", "1/3", "2/3", 0.4008], ["P", "2d", "1/3", "2/3", 0.8592]]}}, "values": {"formation_energy_eV_per_atom": -0.989, "energy_above_hull_meV_per_atom": 1, "cohesive_energy_eV_per_atom": 3.72, "band_gap_eV": 0.0, "states_at_fermi_level_per_eV_per_atom": 0.22, "unenhanced_sommerfeld_coefficient_mJ_per_K2_per_mol_of_atoms": 0.51, "density_g_per_cm3": 5.16, "volume_Å3_per_atom": 21.37, "magnetic_order": "none", "dimensions_of_bonding": 3, "is_polar": false, "nearest_neighbours_Å": {"Pd–P": 2.38, "Zn–P": 2.47, "Sr–P": 3.08, "Sr–Pd": 3.26}, "neighbours": {"Sr1": "6 Pd at 3.26 Å and 6 P at 3.28 Å [SrP₆ octahedron, angles 78 to 102°]", "Sr2": "6 P (3 at 3.08 and 3 at 3.25 Å) [SrP₆ octahedron, angles 79 to 99°]", "Pd": "3 P at 2.38 Å and 6 Sr (3 at 3.26 and 3 at 3.27 Å) [PdP₃ trigonal plane]", "Zn": "4 P (3 at 2.47 and 1 at 2.50 Å) and 3 Zn at 3.00 Å [ZnP₄ tetrahedron, angles 106 to 113°]", "P1": "4 Zn (3 at 2.47 and 1 at 2.50 Å) and 3 Sr at 3.08 Å", "P2": "3 Pd at 2.38 Å and 6 Sr (3 at 3.25 and 3 at 3.28 Å)"}, "shortest_distances_of_other_pairs_Å": {"Sr–Zn": 3.54}, "lowest_mixture_of_other_formulas": [{"formula": "SrPdP", "space_group": "P6_3/mmc", "share_of_atoms": 0.545, "formation_energy_eV_per_atom": -1.117, "structure_is_by_analogy": true}, {"formula": "SrZn2P2", "space_group": "P-3m1", "share_of_atoms": 0.455, "formation_energy_eV_per_atom": -0.838, "structure_is_from": "the Materials Project"}], "energy_above_that_mixture_meV_per_atom": 1}, "notes_on_the_results": {"notes": ["Through its 6 P, Sr1 shares faces with 2 Sr, edges with 6 Sr and 6 Pd, and corners with 12 Sr (Sr–P–Sr 137°) and 6 Pd. Through its 6 P, Sr2 shares a face with 1 Sr, edges with 6 Sr, 3 Pd and 3 Zn, and corners with 6 Sr (Sr–P–Sr 137°), 3 Pd and 6 Zn. Through its 3 P, Pd shares edges with 6 Sr, and corners with 6 Sr and 6 Pd (Pd–P–Pd 120°). Through its 4 P, Zn shares edges with 3 Sr and 3 Zn, and corners with 6 Sr and 6 Zn (Zn–P–Zn 113°).", "The formation energy is relative to fcc Sr (ferromagnetic in r²SCAN, unlike the real metal; the moments lower that metal by about 8 meV per Sr atom), fcc Pd (ferromagnetic in r²SCAN, unlike the real metal; the moments lower that metal by about 10 meV per Pd atom), hcp Zn and black P (measured enthalpies usually start from red P or else from white P, which lies higher).", "No lower state came from starting with parallel spins."]}, "run_times": {"relaxation_and_ground_state": ["The learned potential PET-MAD, first guess at the structure, which DFT may not use (11 atoms): 17 s on 4 vCPUs (AMD EPYC).", "r²SCAN single point, 5 runs (11 atoms): from 11 s (225 k-points, light settings) to 18 s (441 k-points) on 4 vCPUs (AMD EPYC), summing to 78 s.", "r²SCAN relaxation (11 atoms, 225 k-points, 5 steps): 10 s on 16 vCPUs (Intel Xeon).", "r²SCAN single point with band energies (11 atoms, 225 k-points, bands at 115 k-points): 11 s on 16 vCPUs (AMD EPYC).", "Together these used 12 vCPU-minutes."]}}